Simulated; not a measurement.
{"formula": "Ag2PoI4", "space_group": "I4/m", "property": "refractive index and optical absorption", "method": {"name": "r²SCAN+rVV10 by independent particles, moved to HSE06's gap, without excitons, local fields, phonons or spin–orbit coupling", "program": "dft", "known_error": "In our tests on 54 crystals with direct gaps over 1.2 eV, it missed the refractive index measured below the gap by 3% on average, while Abbe numbers were about a quarter too high, and absorption near the edge was often only half the measured."}, "notes": ["If p, d or f levels of Po and I form a band edge, spin–orbit coupling mixes them, which can brighten a weak or forbidden transition, though not one that parity forbids, and can shrink the spread between polarisations.", "The onsets share the error of HSE06's gap. In our tests on 80 compounds of Cu or Ag, HSE06 missed the measured gap by 0.35 eV on average, and was usually too narrow.", "Coordinates of k are in the reciprocal axes of the conventional cell.", "The remaining notes are on the crystal's structure and ground state.", "Rough estimates, from structures that learned potentials relaxed, put some other structures of this formula higher, and DFT didn't calculate them.", "Nearly all the compounds of Po from which the hull is built are copies of like elements' compounds, so a missing competing phase is likelier than usual.", "r²SCAN+rVV10 puts Cu's and Ag's filled d levels too high, so such a compound's gap is typically 1 to 2 eV too narrow, and can close."], "structure": {"cell": {"a": 8.105, "c": 7.589}, "sites": [["Ag", "4d", 0, 0.5, 0.25], ["Po", "2a", 0, 0, 0], ["I", "8h", 0.194, 0.3225, 0]], "relaxed_in": "r²SCAN+rVV10", "starting_structure": "a guess, made by putting other elements into another crystal's structure, with its cell estimated from like compounds, by learned potentials and a fit to DFT's volumes"}, "values": {"refractive_index_at_long_wavelengths": 2.55, "electronic_permittivity": 6.5, "refractive_index_at_589_nm": 2.84, "refractive_index_at_589_nm_by_polarisation": {"across c": 3.08, "along c": 2.3}, "birefringence_at_long_wavelengths": 0.531, "birefringence_at_589_nm": 0.772, "abbe_number": null, "onset_of_direct_absorption_at_1_per_μm_eV": 2.53, "onset_above_band_gap_eV": 0.24, "onset_of_direct_absorption_at_10_per_μm_eV": 2.99, "direct_absorption_at_589_nm_per_μm": 0, "efficiency_of_an_ideal_solar_cell_0.5_μm_thick_by_direct_absorption_percent": 11.5}, "ground_state": {"method": "r²SCAN+rVV10", "program": "dft", "energy_above_hull_meV_per_atom": 15, "magnetic_order": "none"}, "notes_on_the_results": {"notes": ["Every transition is moved up by 0.57 eV, which makes the least direct gap 2.36 eV, as in HSE06. The band gap in HSE06 is 2.28 eV, and without phonons nothing is absorbed between the two.", "The transition across r²SCAN+rVV10's least direct gap, at a point near k = (0.56, 0.11, 0), is weak: its Kane energy 2|p|²/m is 0.03 eV, as a mean over polarisations (0.00 across c and 0.08 along c). The first transition at that point whose mean Kane energy is 1 eV or more lies 1.43 eV higher.", "Some polarisation reaches 1 per μm at 2.43 eV, and at 2.54 eV all of them do, a spread of 0.11 eV. By axis, it is first reached at 2.54 eV across c and 2.43 eV along c.", "Up to 9 eV, the mean ε₂, smoothed by 0.1 eV, has peaks of 11 at 4.0 eV, 6.3 at 5.6 eV and 5.9 at 7.5 eV.", "The mean index rises by 0.3970 from 656 to 486 nm, for an Abbe number of 4.6, which doesn't count, since the crystal absorbs at or near those wavelengths.", "Sunlight (AM1.5G) offers 9.2 mA/cm² above the band gap of 2.28 eV, of which a film 500 nm thick on a mirror, with no reflection at its front, absorbs 6.3 by direct transitions. With only the radiative loss of a perfect absorber with that gap, a film's efficiency would be 11.5%.", "Spin–orbit coupling, which is left out, widens the band gap by 0.05 eV, but hardly changes the least direct one."]}, "run_times": {"this_property": ["HSE06 single point with band energies (7 atoms, 32 k-points, bands at 4 k-points): 24 s on 16 vCPUs (Intel Xeon).", "r²SCAN+rVV10 single point with independent-particle optics, 2 runs (7 atoms, 4×4×4 k-mesh): 41 s (1 k-point for the optics, 15 empty bands) and 2.3 min (43 empty bands, k·p interpolation between the k-points) on 4 vCPUs (Intel Xeon).", "Together these used 18 vCPU-minutes."]}}